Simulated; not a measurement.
{"formula": "BaSr3Ni", "space_group": "Pm-3m", "property": "optical response and colour of a metal", "method": {"name": "r²SCAN", "program": "dft", "known_error": "In our tests on 21 metals, its reflectance near 633 nm missed the measured one by 4 percentage points in the median, but by 19 to 28 in copper, TiN and AuAl₂, and in an earlier test by 38 in VN."}, "notes": ["The spectrum is that of independent particles, without local fields or spin–orbit coupling. The free electrons' damping isn't calculated, but taken as 0.1 eV. The transitions between bands are smeared by 0.1 eV, and their lifetimes, which would smooth peaks and dips, are left out.", "A reflectance is a flat surface's at normal incidence, and the colour is that of its mirror reflection in daylight. They and ε are means over polarisations. The film is free-standing and has that mean ε, and the sunlight is AM1.5G. The sphere is far smaller than the wavelength, and a value for a range is a mean over photon energy. The dip is the lowest clear local minimum from 390 to 750 nm, and its place is only rough.", "These are the figures of the magnetic order that is given, and can change much with that order. The plasma energy and colour can be far off if the moments are false.", "The lowest plasmon is taken as the first energy at which ε₁ rises through zero with an ε₂ under 2, or under 5 if that zero is sharp. The strongest peak of energy loss can lie far higher.", "The remaining notes are on the crystal's structure and ground state.", "r²SCAN can give a metal moments that are too large, or that the real one lacks, and can choose the wrong order."], "caution": "The crystal's structure or ground state is in some doubt; see the notes after the results.", "structure": {"cell": {"a": 6.094}, "sites": [["Ba", "1a", 0, 0, 0], ["Sr", "3c", 0, 0.5, 0.5], ["Ni", "1b", 0.5, 0.5, 0.5]], "relaxed_in": "r²SCAN", "starting_structure": "a calculated one from the Alexandria database"}, "values": {"unscreened_plasma_energy_of_free_electrons_eV": 2.57, "lowest_plasmon_eV": 4.9, "interband_onset_eV": null, "width_of_clear_window_above_plasmon_eV": 0.0, "reflectance_percent": {"450 nm": 53, "550 nm": 49, "633 nm": 48, "650 nm": 49}, "permittivity_at_633_nm": {"ε1": -2.7, "ε2": 9.1}, "dip_in_reflectance": {"wavelength_nm": 610, "reflectance_percent": 47}, "interband_ε2": {"0.5 eV": 34, "0.75 eV": 24, "1 eV": 22, "1.25 eV": 19, "1.5 eV": 15, "2 eV": 9.1, "3 eV": 4.8, "5 eV": 1.2}, "plasmonic_quality_−ε1/ε2_at_633_nm": 0.29, "colour_CIELAB": {"L*": 76, "a*": -2, "b*": -4, "C*": 5}, "sunlight_absorbed_by_an_opaque_piece_percent": 45, "daylight_through_a_10_nm_film_percent": 42, "absorption_of_a_small_sphere_in_water_um2_per_um3": {"400 to 700 nm": 40, "700 to 1350 nm": 9.0}, "mean_interband_ε2_from_800_to_2500_nm": 22}, "ground_state": {"method": "r²SCAN", "program": "dft", "energy_above_hull_meV_per_atom": 77, "magnetic_order": "ferromagnetic"}, "notes_on_the_results": {"notes": ["With the transitions between bands, the lowest plasmon lies at 4.90 eV, where the mean ε₁ rises through zero and ε₂, with the free electrons' part, is 1.1.", "Up to 8 eV, the mean ε₂ of the transitions between bands has a local peak of 1.8 at 6.4 eV. It is already over 1 at 0.3 eV, the lowest energy that is looked at, so no onset is given. It is over 1 at the plasmon, so no clear window, in which it would stay under 1, opens there.", "Between 0.5 and 5 eV, a small sphere of it in water absorbs with its most prominent peak at 3.58 eV, where its cross-section for each volume is 135 μm² per μm³ and ε is −2.6 + 2.5i. The sphere's plasmon needs ε₁ near −3.5 and a small ε₂.", "The remaining notes are on the crystal's structure and ground state.", "Another structure of this formula, one from OQMD in space group I4mm, lies 32 meV per atom below the crystal."]}, "run_times": {"this_property": ["r²SCAN single point with independent-particle optics (5 atoms, 500 k-points, 114 bands, k·p interpolation between the k-points, spin-polarised): 2.1 min on 4 vCPUs (Intel Xeon)."]}}